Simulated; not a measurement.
{"formula": "Gd2Ru3Ge5", "space_group": "Ibam", "property": "electric field gradients and quadrupole couplings", "method": {"name": "r²SCAN", "program": "dft", "known_error": "In our tests on 74 crystals, none a known magnet or with a U, 83 quadrupole couplings lay typically 10% from the measured ones, but small ones can be far off, and in four salts with nearly degenerate d orbitals Fe's Mössbauer splittings were mostly 1.6 to 3 times too large."}, "notes": ["The gradients are for atoms at rest. Vzz is the tensor's principal value of largest size. A coupling is the size of eQVzz/h, for the isotope's tabulated quadrupole moment Q (Stone, IAEA, INDC(NDS)-0833, 2021). A site's number counts its element's sites in the structure's order.", "Spin–orbit coupling is left out, which can move the gradients at and beside Gd. In our tests it moved some heavy elements' by next to nothing, and Bi's in Bi₂Se₃ by over half.", "The gradient at Gd is less sure than the known error says: in our tests on three metals, Gd's was 0.4 to 1.6 times the measured one.", "The gradients are those of the magnetic state, whose order, uneven filling of the orbitals or slight distortion can give a site a gradient or an asymmetry that the structure's symmetry forbids. Where it makes a site's atoms differ, the largest is given. An NQR line leaves out the hyperfine field of that order, which would split it.", "The remaining notes are on the crystal's structure and ground state.", "r²SCAN can choose the wrong magnetic order in a metal."], "caution": "The crystal's structure or ground state is in some doubt; see the notes after the results.", "structure": {"cell": {"a": 9.851, "b": 12.428, "c": 5.782}, "sites": [["Gd", "8j", 0.2311, 0.3619, 0], ["Ru", "4a", 0, 0, 0.25], ["Ru", "8j", 0.0925, 0.6466, 0], ["Ge", "4b", 0.5, 0, 0.25], ["Ge", "8g", 0, 0.2085, 0.25], ["Ge", "8j", 0.1731, 0.0895, 0]], "relaxed_in": "r²SCAN", "starting_structure": "a calculated one from the Open Quantum Materials Database"}, "values": {"sites": {"Gd": {"Vzz_1e21_V_per_m2": 6.78, "asymmetry": 0.36, "Vzz_axis": "along b", "isotope": "155Gd", "quadrupole_coupling_size_MHz": 208, "highest_NQR_line_MHz": 106}, "Ru1": {"Vzz_1e21_V_per_m2": 6.27, "asymmetry": 0.73, "isotope": "101Ru", "quadrupole_coupling_size_MHz": 69.8, "highest_NQR_line_MHz": 19.3}, "Ru2": {"Vzz_1e21_V_per_m2": -4.49, "asymmetry": 0.54, "isotope": "101Ru", "quadrupole_coupling_size_MHz": 49.9, "highest_NQR_line_MHz": 14.2}, "Ge1": {"Vzz_1e21_V_per_m2": -15.1, "asymmetry": 0.38, "isotope": "73Ge", "quadrupole_coupling_size_MHz": 71.4, "highest_NQR_line_MHz": 11.8}, "Ge2": {"Vzz_1e21_V_per_m2": 10.9, "asymmetry": 0.67, "isotope": "73Ge", "quadrupole_coupling_size_MHz": 51.5, "highest_NQR_line_MHz": 8.26}, "Ge3": {"Vzz_1e21_V_per_m2": -13.9, "asymmetry": 0.56, "isotope": "73Ge", "quadrupole_coupling_size_MHz": 66.0, "highest_NQR_line_MHz": 10.7}}}, "ground_state": {"method": "r²SCAN", "program": "dft", "energy_above_hull_meV_per_atom": 0, "magnetic_order": "antiferromagnetic", "kind_of_order_is_decided_in_this_method": false}, "notes_on_the_results": {"notes": ["At Ru1, Ru2, Ge1, Ge2 and Ge3, a coarser mesh of k-points may change the gradient by up to a quarter, or by 0.04 × 10²¹ V/m² where it is small.", "The remaining notes are on the crystal's structure and ground state.", "The magnetic order is undecided, since the lowest states are too close to rank with confidence."]}, "run_times": {"this_property": ["r²SCAN single point with electric field gradients, 2 runs (20 atoms, spin-polarised): 2.9 min (288 k-points) and 6.1 min (576 k-points) on 16 vCPUs (AMD EPYC)."]}}